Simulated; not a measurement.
{"formula": "RbPuSnSe3", "space_group": "P2_1/m", "property": "effective masses", "method": {"name": "r²SCAN+rVV10 without spin–orbit coupling or phonons, as the bare bands' conductivity masses, averaged over each edge's carriers at 300 K", "program": "The DFT code and BoltzTraP2 26.3.1", "known_error": "We have no test on magnets or on bands as narrow as its electrons', whose masses depend strongly on the functional, and whose real carriers often hop as small polarons."}, "notes": ["A carrier's mass is the harmonic mean over directions.", "The distance to the next band is the least at one k-point, among the states within 0.1 eV of the edge.", "A density-of-states mass is that of one band with both spins which would hold as many carriers.", "The moments are held in their order, which a real crystal may have lost at 300 K. Another order, even of nearly the same energy, can halve or double a heavy mass.", "Values are capped at 50 mₑ. A heavier mass is only rough, and the interpolation's noise can make it far too light.", "In reality an actinide's 5f bands are much changed by spin–orbit coupling and by correlation, which are left out, so the figures for any edge that is made of them are only a rough guide.", "The remaining notes are on the crystal's structure and ground state.", "A partly filled 5f shell has several states in r²SCAN, and a calculation can end in one that is up to 0.1 eV per atom above the lowest, with another gap and another ranking of the magnetic orders.", "r²SCAN puts the filled 5f levels of plutonium too high and the empty ones too low, so the real gap may be much wider than r²SCAN's.", "The ground state's two gaps alone don't show whether spin–orbit coupling has inverted the bands.", "With spin–orbit coupling a gap in r²SCAN+rVV10 is usually too narrow, unless the bands are inverted, so it needn't be nearer the real one than the gap without.", "r²SCAN+rVV10 can choose the wrong magnetic order, or give one to a crystal that really has none."], "caution": "Some of these results are doubtful; see the notes after them.", "structure": {"cell": {"a": 8.769, "b": 4.249, "c": 11.34, "beta": 107.57}, "sites": [["Rb", "2e", 0.2243, 0.25, 0.2639], ["Pu", "2e", 0.6398, 0.25, 0.1535], ["Sn", "2e", 0.1416, 0.25, 0.5591], ["Se", "2e", 0.1135, 0.25, 0.7844], ["Se", "2e", 0.5973, 0.25, 0.8917], ["Se", "2e", 0.6489, 0.25, 0.4165]], "relaxed_in": "r²SCAN+rVV10", "starting_structure": "a calculated one from the Alexandria database"}, "values": {"electron_mass_mₑ": 7.0, "electron_masses_by_direction_mₑ": {"along b": 2.9, "at 4° from [101]": 14, "at 12° from [10−1]": "over 50"}, "electron_density_of_states_mass_mₑ": 5.7, "effective_density_of_conduction_states_at_300_K_per_cm3": 3.4e+20, "conduction_bottom_at": "Γ", "distance_to_the_next_conduction_band_of_its_spin_eV": 0.0, "distance_to_the_conduction_bottom_of_the_other_spin_eV": 0.12, "hole_mass_mₑ": 1.2, "hole_masses_by_direction_mₑ": {"along b": 0.41, "at 17° from a": 25, "at 17° from the normal to the ab plane": 41}, "hole_density_of_states_mass_mₑ": 2.1, "effective_density_of_valence_states_at_300_K_per_cm3": 7.7e+19, "valence_top_at": "Γ", "distance_to_the_next_valence_band_of_its_spin_eV": 0.24, "distance_to_the_valence_top_of_the_other_spin_eV": 0.58}, "ground_state": {"method": "r²SCAN+rVV10", "program": "dft", "energy_above_hull_meV_per_atom": 38, "magnetic_order": "ferromagnetic", "kind_of_order_is_decided_in_this_method": false}, "notes_on_the_results": {"notes": ["Electrons, whose edge lies at Γ: 2.87 mₑ along b, 13.6 at 4° from [101] and 180 at 12° from [10−1], with a harmonic mean of 7.03. Their density-of-states mass, that of one band with both spins which would hold as many carriers as all their valleys do, is 5.66 mₑ. At the edge's own wavevector, the next band of its spin lies 0.26 eV higher. Among the states within 0.1 eV of the edge, that vertical distance falls to zero. The other spin's edge lies about 0.12 eV higher.", "The gap of these bands, 0.57 eV, is well under HSE06's, 1.48, so their edges may be other states than the real ones, or have other shapes.", "The remaining notes are on the crystal's structure and ground state.", "The ground state's moments on plutonium are the spins alone, without the orbital moments that spin–orbit coupling brings. The real moments on plutonium, and their order, may be quite different, or they may vanish.", "The magnetic order is undecided, since the lowest states are too close to rank with confidence."]}, "run_times": {"this_property": ["r²SCAN+rVV10 single point with band energies, 7 runs (12 atoms, 120 k-points, spin-polarised): from 74 s (bands at 60 k-points) to 4.6 min (bands at 320 k-points) on 16 vCPUs, summing to 19 min.", "BoltzTraP2, band interpolation and Boltzmann transport (12 atoms, 11 bands, 586 irreducible k-points): 15 s on 4 vCPUs (AMD EPYC).", "Together these used 5.2 vCPU-hours."]}}